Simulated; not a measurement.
{"formula": "TaS2", "space_group": "R-3m", "property": "electric field gradients and quadrupole couplings", "method": {"name": "r²SCAN+rVV10", "program": "dft", "known_error": "In our tests on 74 crystals, 83 quadrupole couplings of various elements lay typically 10% from the measured ones, and within 25% four times in five, though small ones can be far off."}, "notes": ["The gradients are for atoms at rest. Vzz is the tensor's principal value of largest size. A coupling is the size of eQVzz/h, for the isotope's tabulated quadrupole moment Q (Stone, IAEA, INDC(NDS)-0833, 2021).", "Spin–orbit coupling is left out, which can move the gradients at and beside Ta. In our tests it moved some heavy elements' by next to nothing, and Bi's in Bi₂Se₃ by over half."], "caution": "Some of these results are doubtful; see the notes after them.", "structure": {"cell": {"a": 3.364, "c": 18.243}, "sites": [["Ta", "3a", 0, 0, 0], ["S", "6c", 0, 0, 0.25]], "relaxed_in": "r²SCAN+rVV10", "starting_structure": "a calculated one from the Materials Project"}, "values": {"sites": {"Ta": {"Vzz_1e21_V_per_m2": -15.8, "asymmetry": 0.0, "isotope": "181Ta", "quadrupole_coupling_size_MHz": 1207, "highest_NQR_line_MHz": 259}, "S": {"Vzz_1e21_V_per_m2": -1.05, "asymmetry": 0.0, "Vzz_axis": "along c", "isotope": "33S", "quadrupole_coupling_size_MHz": 1.76, "highest_NQR_line_MHz": 0.879}}}, "ground_state": {"method": "r²SCAN+rVV10", "program": "dft", "energy_above_hull_meV_per_atom": 28, "magnetic_order": "none"}, "notes_on_the_results": {"notes": ["By Löwdin's projections, S's p orbital along the axis of Vzz holds 1.54 electrons, and the two across it 1.46 each on average. These counts move charge from anions to cations, so they compare only between sites with like neighbours, and to about 0.03 electron. In our tests an imbalance of under 0.2 electron followed the gradient poorly.", "At Ta, a coarser mesh of k-points may change the gradient by up to a quarter, or by 0.04 × 10²¹ V/m² where it is small.", "The remaining notes are on the crystal's structure and ground state.", "The crystal lies 28 meV per atom above another structure of this formula, a measured one (COD 9007815) in space group P6_3/mmc."]}, "run_times": {"this_property": ["r²SCAN+rVV10 single point with electric field gradients, 2 runs (3 atoms): 7 s (19,652 k-points) and 9 s (6,912 k-points) on 16 vCPUs.", "r²SCAN+rVV10 single point (3 atoms, 4,000 k-points): 22 s on 4 vCPUs (Intel Xeon).", "Together these used 5.7 vCPU-minutes."]}}